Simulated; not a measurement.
{"reaction": "InBr3(thf) → InBr3 + THF", "what": "Loss of thf from tribromo(tetrahydrofuran)indium as a neutral molecule, in the gas", "ligands": {"thf": "tetrahydrofuran"}, "about": "Each species is calculated as one uncharged molecule in vacuum, in its lowest form found, whatever its form in a real solid, liquid or vapour. Molecules are chosen to fill series, and some have never been made.", "series": ["Loss of thf from MBr3(thf) as a neutral molecule, in the gas", "Loss of L from InBr3L as a neutral molecule, in the gas", "Loss of thf from In(thf)Z3 as a neutral molecule, in the gas"], "method": {"program": "The DFT code, in Gaussian basis sets, with all electrons and scalar relativity (X2C).", "structures": "Shapes, conformers and spins were searched with the learned potential OrbMol-v2. The lowest few of each spin were then relaxed in PBE0-D3(BJ), which also gave the harmonic vibrations. That used x2c-TZVPPall on C and H, and the energies' basis on other atoms.", "energies": "Single points on those structures, each with a search for lower electronic states, in x2c-TZVPPall (quadruple zeta from K on) with added diffuse functions, and with no counterpoise correction. Open shells are unrestricted, and so is a singlet where that lowers it. Each species has the spin that is lowest in ωB97M-V, which is the main method. ωB97M(2) is a double hybrid.", "CCSD(T)": "On restricted Hartree–Fock orbitals, in x2c-TZVPPall, plus MP2's change on going to x2c-QZVPPall with added diffuse functions. Hf to Hg instead have cc-pwCVTZ-PP and cc-pwCVQZ-PP, with core potentials. The valence is correlated, with any shells just under it, and the rest is frozen. It isn't extrapolated to a complete basis.", "thermal_terms": "An ideal gas at 1 bar, of rigid rotors with PBE0-D3(BJ)'s unscaled harmonic vibrations. The entropy of modes under about 100 cm⁻¹ is damped by Grimme's formula. Only one conformer counts, so entropies and free energies of floppy molecules are rough. All the methods share these terms, and the spin–orbit shift.", "charges_and_bond_orders": "Intrinsic charges and spin populations come from the DFT code's own form of intrinsic atomic orbitals, and bond orders are Wiberg–Mayer indices in similar orbitals.", "spin_orbit_coupling": "Its shift is that of self-consistent two-component PBE0, in a triple-zeta basis with spin–orbit core potentials on heavy atoms. A light degenerate radical has its first-order lowering instead, and a free F, Cl or Br atom has its hydride's shift plus that lowering (an atom's from the DFT code's built-in PBE atom)."}, "check_against_measurements": "On 25 measured binding enthalpies of neutral ligands (mostly CO on transition metals, and amines and ethers on group 13), ωB97M-V is off by a mean of 13 kJ/mol (12%), and misses the marks that were set beforehand. Its changes between like molecules are 52% off, and 23 of the 27 clear ones have the right sign. The other methods' mean errors are PBE0-D3(BJ) 14% (a miss), r²SCAN-D4 17% (a miss), ωB97M(2) 27% (a miss), CCSD(T) 9.9% on 18. CCSD(T)'s leaves out 2 cases with a free Cu atom or opposed spins, withheld by a rule made after this check showed that such values can be far off.", "check_of_the_search": "Of 139 random reactions that were searched again, with 2.5 times the effort and other random starts, 0 of 263 species and 2 of 32 saddles came out over 4 kJ/mol lower. The largest fall in a barrier was 41 kJ/mol (13%). The reaction enthalpies moved by a mean of 0.1 kJ/mol (0.04%). That leaves out 1 whose repeat hadn't ended.", "products_less_reactants": {"enthalpy_at_298_K_kJ_per_mol": {"ωB97M-V": 105.3, "PBE0-D3(BJ)": 96.5, "r²SCAN-D4": 100.9, "ωB97M(2)": 107.5, "CCSD(T)": 108.5}, "agreement": "The 5 values agree on its sign. They span 12 kJ/mol, or 11% of ωB97M-V's.", "its_parts_kJ_per_mol": {"ωB97M-V electronic energy": 113.0, "spin–orbit shift": -0.5, "PBE0-D3(BJ) zero-point energy": -5.5, "heating to 298 K": -1.6}, "PBE0-D3(BJ)_entropy_at_298_K_J_per_mol_K": 157, "ωB97M-V_Gibbs_energy_at_1_bar_kJ_per_mol": {"298 K": 58, "500 K": 24, "700 K": -10}, "D3(BJ)_dispersion's_part_of_PBE0's_value_kJ_per_mol": 20.2}, "the_broken_bond_in_PBE0-D3(BJ)": {"ligand": "thf", "distances_Å": {"In–O": 2.241}, "bond_order": 0.3, "relaxed_force_constant_N_per_m": 88, "ligand's_intrinsic_charge_e": 0.2, "ligand's_Bader_charge_e": 0.08, "electronic_energy_to_part_the_unrelaxed_fragments_kJ_per_mol": 119, "their_relaxation_afterwards_kJ_per_mol": {"the rest": -11, "the ligand": -4}}, "ceilings_on_the_rate": {"method": "A rough ceiling, as no path was searched: the equilibrium constant, times the rate at which the two products would rejoin if every collision of hard spheres 5 Å across did so, and at most kT/h. A barrier to rejoining, a change of spin or the need to line up makes the real rate lower, perhaps by powers of ten. It's the forward rate alone, in the high-pressure limit, so a small molecule at a reactor's pressure can be far slower, and a surface far faster. The rates aren't checked against measurements, and an error of 10 kJ/mol changes one 8-fold at 300 °C. The methods share their entropies, whose error can be tenfold too, and isn't in the spread.", "200 °C": {"log10_of_the_rate_per_s": {"ωB97M-V": 6.5, "PBE0-D3(BJ)": 7.5, "r²SCAN-D4": 7.0, "ωB97M(2)": 6.3, "CCSD(T)": 6.2}, "spread_across_methods_in_powers_of_ten": 1.3, "in_ωB97M-V": {"set_by": "the products' parting", "ΔH_kJ_per_mol": 103, "log10_of_the_prefactor_of_exp(−ΔH/RT)_per_s": 17.8}}, "300 °C": {"log10_of_the_rate_per_s": {"ωB97M-V": 8.6, "PBE0-D3(BJ)": 9.4, "r²SCAN-D4": 9.0, "ωB97M(2)": 8.4, "CCSD(T)": 8.3}, "spread_across_methods_in_powers_of_ten": 1.1, "in_ωB97M-V": {"set_by": "the products' parting", "ΔH_kJ_per_mol": 101, "log10_of_the_prefactor_of_exp(−ΔH/RT)_per_s": 17.8}}, "400 °C": {"log10_of_the_rate_per_s": {"ωB97M-V": 10.0, "PBE0-D3(BJ)": 10.7, "r²SCAN-D4": 10.3, "ωB97M(2)": 9.8, "CCSD(T)": 9.8}, "spread_across_methods_in_powers_of_ten": 0.9, "in_ωB97M-V": {"set_by": "the products' parting", "ΔH_kJ_per_mol": 99, "log10_of_the_prefactor_of_exp(−ΔH/RT)_per_s": 17.7}}}, "species": [{"species": "InBr3(thf)", "name": "tribromo(tetrahydrofuran)indium", "formula": "C4H8Br3InO", "spin": "singlet", "starts_relaxed": {"by the learned potential": 32, "by DFT, until clearly higher": 3}, "in_PBE0-D3(BJ)": {"bonds_to_the_centre": [{"ligand": "Br", "count": 2, "distances_Å": {"In–Br": 2.461}, "bond_order": 0.91, "relaxed_force_constant_N_per_m": 177, "ligand's_intrinsic_charge_e": -0.33}, {"ligand": "Br", "count": 1, "distances_Å": {"In–Br": 2.479}, "bond_order": 0.87, "relaxed_force_constant_N_per_m": 164, "ligand's_intrinsic_charge_e": -0.35}, {"ligand": "thf", "count": 1, "distances_Å": {"In–O": 2.241}, "bond_order": 0.3, "relaxed_force_constant_N_per_m": 88, "ligand's_intrinsic_charge_e": 0.2}], "angles_degrees": {"Br–In–Br": [117, 121], "Br–In–O": [95, 99]}, "centre's_charge_e": {"intrinsic": 0.81, "Bader": 1.53}, "dipole_moment_D": 6.13, "highest_filled_level_eV": -8.06, "orbital_gap_eV": 6.11, "zero_point_energy_kJ_per_mol": 318.7, "entropy_at_298_K_J_per_mol_K": 504, "strongest_harmonic_infrared_bands_[cm⁻¹,km/mol]": [[263, 46], [274, 43], [891, 97], [1064, 83], [3078, 40]], "atoms_Å": "In 0.000 0.000 0.000; Br -0.161 -2.423 -0.402; Br -1.321 1.470 -1.496; Br 2.015 0.965 1.031; C -3.681 0.751 1.979; C -2.862 1.501 3.023; C -1.471 1.449 2.434; O -1.415 0.181 1.729; C -2.749 -0.374 1.590; H -3.876 1.391 1.116; H -4.632 0.382 2.360; H -2.893 0.980 3.983; H -3.198 2.525 3.178; H -1.309 2.251 1.709; H -0.664 1.451 3.164; H -2.872 -0.717 0.564; H -2.817 -1.229 2.265"}}, {"species": "InBr3", "name": "indium tribromide", "formula": "Br3In", "spin": "singlet", "starts_relaxed": {"by the learned potential": 16, "by DFT, until clearly higher": 3}, "in_PBE0-D3(BJ)": {"bonds_to_the_centre": [{"ligand": "Br", "count": 3, "distances_Å": {"In–Br": 2.436}, "bond_order": 0.98, "relaxed_force_constant_N_per_m": 194, "ligand's_intrinsic_charge_e": -0.27}], "angles_degrees": {"Br–In–Br": [120]}, "centre's_charge_e": {"intrinsic": 0.81, "Bader": 1.43}, "dipole_moment_D": 0.01, "highest_filled_level_eV": -8.71, "orbital_gap_eV": 5.73, "zero_point_energy_kJ_per_mol": 5.9, "entropy_at_298_K_J_per_mol_K": 365, "strongest_harmonic_infrared_bands_[cm⁻¹,km/mol]": [[285, 93]], "atoms_Å": "In 0.000 0.000 0.000; Br 0.646 -1.495 -1.812; Br -0.033 2.409 -0.359; Br -0.618 -0.919 2.170"}}, {"species": "THF", "name": "tetrahydrofuran", "formula": "C4H8O", "smiles": "C1CCOC1", "spin": "singlet"}], "run_times": ["search over shapes, conformers and spins, with the learned potential OrbMol-v2, 3 runs (4 to 17 atoms): 16 to 69 s each on 4 vCPUs (AMD EPYC).", "PBE0-D3(BJ) relaxations and vibrations, in the DFT code (17 atoms): 1,424 s on 8 vCPUs (AMD EPYC).", "single points in four functionals, with PBE0's charges and bond orders, in the DFT code (17 atoms): 263 s on 8 vCPUs (AMD EPYC).", "PBE0-D3(BJ) relaxations and vibrations, in the DFT code, 2 runs (4 to 13 atoms): 22 to 284 s each on 4 vCPUs (AMD EPYC).", "single points in four functionals, with PBE0's charges and bond orders, in the DFT code, 2 runs (4 to 13 atoms): 46 to 57 s each on 4 vCPUs (AMD EPYC).", "PBE0 single points without and with spin–orbit coupling, in the DFT code (17 atoms): 42 s on 8 vCPUs (AMD EPYC).", "CCSD(T) in a triple-zeta basis, and MP2 in a quadruple-zeta one, in the DFT code (17 atoms): 28 s on one H200.", "PBE0 single points without and with spin–orbit coupling, in the DFT code, 2 runs (4 to 13 atoms): 5 to 7 s each on 4 vCPUs (AMD EPYC).", "CCSD(T) in a triple-zeta basis, and MP2 in a quadruple-zeta one, in the DFT code, 2 runs (4 to 13 atoms): 18 to 29 s each on 16 vCPUs (AMD EPYC).", "PBE0-D3(BJ) single points of the two unrelaxed fragments, in the DFT code (4 atoms): 14 s on 8 vCPUs (AMD EPYC)."]}